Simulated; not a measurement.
{"formula": "Hf2MnFe5B2", "space_group": "P4/mbm", "property": "relaxed structure and formation energy", "method": {"name": "r²SCAN", "program": "dft", "known_error": "On magnetic metals in our tests, it missed measured formation enthalpies by 0.08 eV per atom and volumes by 2% on average. Its competing phases and elements may have used any of our builds. Put on one zero, their energies agreed within 0.13 meV per atom in nine of ten, but about one magnetic run in fifty ended in another state."}, "notes": ["A learned potential took the relaxation's first steps, and DFT finished it. No distortion of lower symmetry was looked for, except any that an order of spins or orbitals brings, so the crystal may be unstable against one.", "The values with spin–orbit coupling rest on a further run, with no atom moved and the spins started along c. All the others leave it out.", "The hull is built from a list of measured and predicted phases of these elements, in the same method. Most of those were relaxed by a learned potential and then loosely by DFT, which in a few left the potential's cell as it was.", "In our tests the cohesive energies of 22 transition metals missed by 0.4 eV per atom on average, and a compound carries its elements' errors in proportion.", "The states at the Fermi level are averaged over about 0.1 eV.", "A label such as Fe1 counts that element's sites, in the structure's order.", "Our list of phases has no other structure of this formula, so none was compared.", "r²SCAN puts the magnetic metals Cr, Fe and Co too low in energy beside many of their compounds, so one that has been made can seem unstable, most of all where that element is among its competing phases. In our tests, the formation energies of CoSb, Co₂P, Zr₂Co, HfCo₂, FeGe, FeSi and Cr₃Si lay about 0.1 to 0.2 eV per atom above measured ones, but those of Pt's alloys with Cr or Fe (CrPt₃, FePt, FePt₃ and Fe₃Pt) lay about as far below.", "r²SCAN can give a metal moments that are too large, or that the real one lacks, and can choose the wrong order."], "structure": {"cell": {"a": 8.62, "c": 3.168}, "sites": [["Hf", "4g", 0.1751, 0.6751, 0], ["Mn", "2a", 0, 0, 0], ["Fe", "2c", 0, 0.5, 0.5], ["Fe", "8j", 0.0661, 0.2199, 0.5], ["B", "4g", 0.3768, 0.8768, 0]], "relaxed_in": "r²SCAN", "before_relaxation": {"source": "a calculated one from the Alexandria database", "space_group": "P4/mbm", "cell": {"a": 8.734, "c": 2.968}, "sites": [["Hf", "4g", 0.1763, 0.6763, 0], ["Mn", "2a", 0, 0, 0], ["Fe", "2c", 0, 0.5, 0.5], ["Fe", "8j", 0.0675, 0.2182, 0.5], ["B", "4g", 0.3796, 0.8796, 0]]}}, "values": {"formation_energy_eV_per_atom": -0.221, "energy_above_hull_meV_per_atom": 179, "cohesive_energy_eV_per_atom": 5.39, "band_gap_eV": 0.0, "states_at_fermi_level_per_eV_per_atom": 0.49, "unenhanced_sommerfeld_coefficient_mJ_per_K2_per_mol_of_atoms": 1.16, "density_g_per_cm3": 10.06, "volume_Å3_per_atom": 11.77, "magnetic_order": "ferromagnetic", "kind_of_order_is_decided_in_this_method": true, "net_moment_μB_per_formula_unit": 10.06, "formation_energy_with_spin_orbit_eV_per_atom": -0.225, "band_gap_with_spin_orbit_eV": 0.0, "states_at_fermi_level_with_spin_orbit_per_eV_per_atom": 0.5, "dimensions_of_bonding": 3, "is_polar": false, "nearest_neighbours_Å": {"Fe–B": 2.14, "Hf–B": 2.46, "Mn–Fe": 2.53}, "neighbours": {"Hf": "3 B (1 at 2.46 and 2 at 2.61 Å), 10 Fe (2 at 2.66, 4 at 2.76 and 4 at 2.77 Å), 2 Hf at 3.17 Å and 2 Mn at 3.18 Å", "Mn": "8 Fe at 2.53 Å, 2 Mn at 3.17 Å and 4 Hf at 3.18 Å", "Fe1": "4 B at 2.18 Å, 4 Fe at 2.48 Å and 4 Hf at 2.66 Å", "Fe2": "2 B at 2.14 Å (95° apart), 4 Fe (1 at 2.48, 1 at 2.61 and 2 at 2.80 Å), 2 Mn at 2.53 Å and 4 Hf (2 at 2.76 and 2 at 2.77 Å)", "B": "6 Fe (4 at 2.14 and 2 at 2.18 Å) and 3 Hf (1 at 2.46 and 2 at 2.61 Å)"}, "lowest_mixture_of_other_formulas": [{"formula": "HfFe5", "space_group": "F-43m", "share_of_atoms": 0.6, "formation_energy_eV_per_atom": -0.133, "structure_is_by_analogy": true}, {"formula": "HfB2", "space_group": "P6/mmm", "share_of_atoms": 0.3, "formation_energy_eV_per_atom": -1.07, "structure_is_from": "the Materials Project"}, {"formula": "Mn", "share_of_atoms": 0.1}], "energy_above_that_mixture_meV_per_atom": 179}, "notes_on_the_results": {"notes": ["The formation energy is relative to hcp Hf, antiferromagnetic δ-Mn (lower in r²SCAN than its usual form), ferromagnetic bcc Fe and α-rhombohedral B."]}, "run_times": {"relaxation_and_ground_state": ["The learned potential PET-OMat, first guess at the structure, which DFT may not use (20 atoms): 11 s on 4 vCPUs (AMD EPYC).", "r²SCAN single point, 2 runs (20 atoms, 40 k-points, spin-polarised): 36 to 37 s each on 4 vCPUs (Intel Xeon).", "r²SCAN single point, 19 runs (spin-polarised): from 13 s (20 atoms, 162 k-points, light settings) to 3.4 min (40 atoms, 96 k-points, light settings) on 16 vCPUs (Intel Xeon), summing to 18 min.", "r²SCAN relaxation, 7 runs (spin-polarised): from 25 s (20 atoms, 144 k-points, 3 steps) to 4.2 min (40 atoms, 72 k-points, 9 steps) on 16 vCPUs (Intel Xeon), summing to 13 min.", "r²SCAN single point, 3 runs (20 atoms, spin-polarised, light settings): from 45 s (180 k-points) to 67 s (162 k-points) on 16 vCPUs, summing to 3.0 min.", "r²SCAN single point with band energies (20 atoms, 352 k-points, bands at 106 k-points, spin-polarised): 78 s on 16 vCPUs (Intel Xeon).", "r²SCAN single point with density of states (20 atoms, 108 k-points, 864-point k-mesh for the density of states, spin-polarised): 35 s on 16 vCPUs (Intel Xeon).", "r²SCAN+SOC single point with density of states (20 atoms, 108 k-points, 864-point k-mesh for the density of states): 2.1 min on 16 vCPUs (Intel Xeon).", "Together these used 10 vCPU-hours."]}}